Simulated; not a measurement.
{"material": "amorphous Hf₀.₆Nb₀.₄O₂.₂ on 4H-SiC", "family": "amorphous insulators on GaN and silicon carbide", "design": {"channel": "4H-SiC", "host": "Hf", "guest": "Nb", "share": 0.4, "nitrogen": 0}, "what": "one periodic stack of amorphous Hf₀.₆Nb₀.₄O₂.₂ and 4H-SiC(0001), with two interfaces", "formula": "Hf18Nb12C120H24O78Si120", "method": "Quenched from the melt with the learned potential PET-MAD, and partly relaxed in r²SCAN with the channel's inner planes held. The barriers use this stack's line-up, HSE06 edges for the channel, and dielectric-dependent PBE0 edges for the vibrating glass. The channel is two mirrored halves, whose backs are capped with hydrogen and face each other across a gap.", "check_against_measurements": {"summary": "Barriers for holes were compared with 18 photoemission values from three groups, mostly of simple oxides on GaN. A change of insulator within one group's values was 0.63 eV off, against 1.03 eV for predicting no change, but among the metal oxides alone it was hardly better than predicting no change. Barriers for electrons failed the same check (1.6 eV off, no better than no change), and oxynitrides, the interface's own dipole and the other properties are unchecked.", "properties": {"barrier for holes": {"bar": "missed, with an error in a change of 0.63 eV, where 0.5 was allowed and predicting no change gives 1.03", "least_change_taken_as_resolved": "0.65 eV"}}, "failed": {"barrier for electrons": "an error in a change of 1.63 eV, against a bar of 0.50 and 1.60 for predicting no change"}}, "known_limit": "Against 12 measured cases on GaN and SiC, ten of this method's conduction edges were within about 0.8 eV, as often high as low. MgO's was about 3 eV too low, and that of an oxide of Al and Ti 1.5 eV too high. So a change in the barrier for electrons between insulators was no better than predicting none.", "caveats": ["By our own rule, a cell is partly crystallised if its cations' strongest Bragg peak is over half a perfect crystal's. Glassy ones have 0.15 to 0.4 of it, and some lie between.", "The hybrid's gaps of these glasses can miss those of real films by about 2 eV either way. Silica's is 9.9 eV against a measured 8.9 (Afanas'ev and Stesmans, 2000), and MgO's barriers on GaN are 2.3 eV for holes and 0.1 for electrons, against a measured 1.2 and 2.8 (Supardan and colleagues, 2019)."], "against_photoemission": "This very pair wasn't compared. In the check's HfO₂ on 4H-SiC, the insulator's conduction edge over the channel's valence edge is 0.23 eV above one group's measured value, and the barrier for holes is 0.57 eV above one group's measured value. This design may miss by another amount.", "quench_ps": 14.1, "partly_crystallised": false, "strongest_bragg_peak_of_the_cations": 0.275, "barriers_ev": {"electrons": 0.289, "holes": 2.086}, "r2scan_gap_at_one_k_point_ev": 1.759, "largest_force_left_ev_angstrom": 0.646, "structure_from_learned_potential": {"lattice_angstrom": [[9.228, 5.328, 0.0], [-9.228, 5.328, 0.0], [0.0, 0.0, 46.074]], "sites_fractional": [["Si", 0.9988, 0.4983, 0.5947], ["Si", 0.1633, 0.8313, 0.5952], ["Si", 0.9975, 0.9981, 0.5953], ["Si", 0.164, 0.332, 0.5951], ["Si", 0.3295, 0.6626, 0.5946], ["Si", 0.3325, 0.1647, 0.5953], ["Si", 0.498, 0.4994, 0.5946], ["Si", 0.6646, 0.8314, 0.594], ["Si", 0.4967, 0.9973, 0.5947], ["Si", 0.6655, 0.3363, 0.5958], ["Si", 0.8318, 0.664, 0.5944], ["Si", 0.8349, 0.1649, 0.5959], ["C", 0.1653, 0.6664, 0.5812], ["C", 0.3306, 0.9975, 0.5812], ["C", 0.165, 0.1652, 0.5819], ["C", 0.3311, 0.4978, 0.5812], ["C", 0.4966, 0.8309, 0.5808], ["C", 0.4984, 0.3324, 0.5814], ["C", 0.6654, 0.6645, 0.581], ["C", 0.8323, 0.9984, 0.581], ["C", 0.666, 0.1669, 0.5831], ["C", 0.8322, 0.4983, 0.581], ["C", 0.9984, 0.8322, 0.5815], ["C", 0.9988, 0.3321, 0.5812], ["Si", 0.1666, 0.6669, 0.5403], ["Si", 0.3326, 0.9993, 0.5403], ["Si", 0.1663, 0.1664, 0.5406], ["Si", 0.3328, 0.4995, 0.5402], ["Si", 0.4991, 0.8329, 0.5401], ["Si", 0.4997, 0.3331, 0.5404], ["Si", 0.6664, 0.6662, 0.5401], ["Si", 0.8334, 0.9999, 0.5403], ["Si", 0.6667, 0.167, 0.541], ["Si", 0.833, 0.4995, 0.5402], ["Si", 0.9998, 0.8333, 0.5403], ["Si", 0.9998, 0.333, 0.5404], ["C", 0.1667, 0.5, 0.5266], ["C", 0.3333, 0.8333, 0.5266], ["C", 0.1667, 1.0, 0.5266], ["C", 0.3333, 0.3333, 0.5266], ["C", 0.5, 0.6667, 0.5266], ["C", 0.5, 0.1667, 0.5266], ["C", 0.6667, 0.5, 0.5266], ["C", 0.8333, 0.8333, 0.5266], ["C", 0.6667, 1.0, 0.5266], ["C", 0.8333, 0.3333, 0.5266], ["C", 0.0, 0.6667, 0.5266], ["C", 0.0, 0.1667, 0.5266], ["Si", 0.1667, 0.5, 0.4855], ["Si", 0.3333, 0.8333, 0.4855], ["Si", 0.1667, 1.0, 0.4855], ["Si", 0.3333, 0.3333, 0.4855], ["Si", 0.5, 0.6667, 0.4855], ["Si", 0.5, 0.1667, 0.4855], ["Si", 0.6667, 0.5, 0.4855], ["Si", 0.8333, 0.8333, 0.4855], ["Si", 0.6667, 1.0, 0.4855], ["Si", 0.8333, 0.3333, 0.4855], ["Si", 0.0, 0.6667, 0.4855], ["Si", 0.0, 0.1667, 0.4855], ["C", 0.1667, 0.6667, 0.4718], ["C", 0.3333, 0.0, 0.4718], ["C", 0.1667, 0.1667, 0.4718], ["C", 0.3333, 0.5, 0.4718], ["C", 0.5, 0.8333, 0.4718], ["C", 0.5, 0.3333, 0.4718], ["C", 0.6667, 0.6667, 0.4718], ["C", 0.8333, 0.0, 0.4718], ["C", 0.6667, 0.1667, 0.4718], ["C", 0.8333, 0.5, 0.4718], ["C", 0.0, 0.8333, 0.4718], ["C", 0.0, 0.3333, 0.4718], ["Si", 0.1667, 0.6667, 0.4308], ["Si", 0.3333, 0.0, 0.4308], ["Si", 0.1667, 0.1667, 0.4308], ["Si", 0.3333, 0.5, 0.4308], ["Si", 0.5, 0.8333, 0.4308], ["Si", 0.5, 0.3333, 0.4308], ["Si", 0.6667, 0.6667, 0.4308], ["Si", 0.8333, 0.0, 0.4308], ["Si", 0.6667, 0.1667, 0.4308], ["Si", 0.8333, 0.5, 0.4308], ["Si", 0.0, 0.8333, 0.4308], ["Si", 0.0, 0.3333, 0.4308], ["C", 1.0, 0.5, 0.4173], ["C", 0.1667, 0.8333, 0.4173], ["C", 0.0, 0.0, 0.4173], ["C", 0.1667, 0.3333, 0.4173], ["C", 0.3333, 0.6667, 0.4173], ["C", 0.3333, 0.1667, 0.4173], ["C", 0.5, 0.5, 0.4173], ["C", 0.6667, 0.8333, 0.4173], ["C", 0.5, 1.0, 0.4173], ["C", 0.6667, 0.3333, 0.4173], ["C", 0.8333, 0.6667, 0.4173], ["C", 0.8333, 0.1667, 0.4173], ["Si", 1.0, 0.5, 0.3762], ["Si", 0.1667, 0.8333, 0.3762], ["Si", 0.0, 0.0, 0.3762], ["Si", 0.1667, 0.3333, 0.3762], ["Si", 0.3333, 0.6667, 0.3762], ["Si", 0.3333, 0.1667, 0.3762], ["Si", 0.5, 0.5, 0.3762], ["Si", 0.6667, 0.8333, 0.3762], ["Si", 0.5, 1.0, 0.3762], ["Si", 0.6667, 0.3333, 0.3762], ["Si", 0.8333, 0.6667, 0.3762], ["Si", 0.8333, 0.1667, 0.3762], ["C", 0.1667, 0.6667, 0.3625], ["C", 0.3333, 0.0, 0.3625], ["C", 0.1667, 0.1667, 0.3625], ["C", 0.3333, 0.5, 0.3625], ["C", 0.5, 0.8333, 0.3625], ["C", 0.5, 0.3333, 0.3625], ["C", 0.6667, 0.6667, 0.3625], ["C", 0.8333, 0.0, 0.3625], ["C", 0.6667, 0.1667, 0.3625], ["C", 0.8333, 0.5, 0.3625], ["C", 0.0, 0.8333, 0.3625], ["C", 0.0, 0.3333, 0.3625], ["H", 0.1667, 0.6667, 0.3393], ["H", 0.3333, 0.0, 0.3393], ["H", 0.1667, 0.1667, 0.3393], ["H", 0.3333, 0.5, 0.3393], ["H", 0.5, 0.8333, 0.3393], ["H", 0.5, 0.3333, 0.3393], ["H", 0.6667, 0.6667, 0.3393], ["H", 0.8333, 0.0, 0.3393], ["H", 0.6667, 0.1667, 0.3393], ["H", 0.8333, 0.5, 0.3393], ["H", 0.0, 0.8333, 0.3393], ["H", 0.0, 0.3333, 0.3393], ["Si", 0.0038, 0.5077, 0.0001], ["Si", 0.1718, 0.8401, 0.0011], ["Si", 0.9999, 0.0051, 0.0004], ["Si", 0.1684, 0.3378, 0.9986], ["Si", 0.3387, 0.6757, 0.9984], ["Si", 0.3331, 0.1695, 0.0006], ["Si", 0.5026, 0.4983, 0.9976], ["Si", 0.671, 0.8374, 0.9994], ["Si", 0.5021, 0.0058, 0.0013], ["Si", 0.6674, 0.3354, 0.9998], ["Si", 0.8401, 0.6748, 0.999], ["Si", 0.8338, 0.1713, 0.0002], ["C", 0.1708, 0.6713, 0.0135], ["C", 0.3356, 0.0047, 0.0146], ["C", 0.1669, 0.1716, 0.0132], ["C", 0.3372, 0.5053, 0.0111], ["C", 0.504, 0.8376, 0.0132], ["C", 0.5016, 0.3355, 0.014], ["C", 0.6687, 0.6682, 0.0119], ["C", 0.8334, 0.0041, 0.0139], ["C", 0.6687, 0.171, 0.0139], ["C", 0.8353, 0.5045, 0.0126], ["C", 0.0038, 0.8392, 0.0139], ["C", 0.0024, 0.3387, 0.0132], ["Si", 0.1676, 0.6671, 0.0546], ["Si", 0.3336, 0.0009, 0.0551], ["Si", 0.1666, 0.1677, 0.0544], ["Si", 0.3342, 0.501, 0.0535], ["Si", 0.5007, 0.8336, 0.0544], ["Si", 0.5004, 0.3339, 0.0545], ["Si", 0.6668, 0.6665, 0.0538], ["Si", 0.8331, 0.0006, 0.0547], ["Si", 0.667, 0.1674, 0.0548], ["Si", 0.8334, 0.5008, 0.0542], ["Si", 0.0005, 0.8343, 0.0547], ["Si", 0.0006, 0.3343, 0.0544], ["C", 0.1667, 0.5, 0.0682], ["C", 0.3333, 0.8333, 0.0682], ["C", 0.1667, 1.0, 0.0682], ["C", 0.3333, 0.3333, 0.0682], ["C", 0.5, 0.6667, 0.0682], ["C", 0.5, 0.1667, 0.0682], ["C", 0.6667, 0.5, 0.0682], ["C", 0.8333, 0.8333, 0.0682], ["C", 0.6667, 1.0, 0.0682], ["C", 0.8333, 0.3333, 0.0682], ["C", 0.0, 0.6667, 0.0682], ["C", 0.0, 0.1667, 0.0682], ["Si", 0.1667, 0.5, 0.1093], ["Si", 0.3333, 0.8333, 0.1093], ["Si", 0.1667, 1.0, 0.1093], ["Si", 0.3333, 0.3333, 0.1093], ["Si", 0.5, 0.6667, 0.1093], ["Si", 0.5, 0.1667, 0.1093], ["Si", 0.6667, 0.5, 0.1093], ["Si", 0.8333, 0.8333, 0.1093], ["Si", 0.6667, 1.0, 0.1093], ["Si", 0.8333, 0.3333, 0.1093], ["Si", 0.0, 0.6667, 0.1093], ["Si", 0.0, 0.1667, 0.1093], ["C", 0.1667, 0.6667, 0.123], ["C", 0.3333, 0.0, 0.123], ["C", 0.1667, 0.1667, 0.123], ["C", 0.3333, 0.5, 0.123], ["C", 0.5, 0.8333, 0.123], ["C", 0.5, 0.3333, 0.123], ["C", 0.6667, 0.6667, 0.123], ["C", 0.8333, 0.0, 0.123], ["C", 0.6667, 0.1667, 0.123], ["C", 0.8333, 0.5, 0.123], ["C", 0.0, 0.8333, 0.123], ["C", 0.0, 0.3333, 0.123], ["Si", 0.1667, 0.6667, 0.164], ["Si", 0.3333, 0.0, 0.164], ["Si", 0.1667, 0.1667, 0.164], ["Si", 0.3333, 0.5, 0.164], ["Si", 0.5, 0.8333, 0.164], ["Si", 0.5, 0.3333, 0.164], ["Si", 0.6667, 0.6667, 0.164], ["Si", 0.8333, 0.0, 0.164], ["Si", 0.6667, 0.1667, 0.164], ["Si", 0.8333, 0.5, 0.164], ["Si", 0.0, 0.8333, 0.164], ["Si", 0.0, 0.3333, 0.164], ["C", 1.0, 0.5, 0.1775], ["C", 0.1667, 0.8333, 0.1775], ["C", 0.0, 0.0, 0.1775], ["C", 0.1667, 0.3333, 0.1775], ["C", 0.3333, 0.6667, 0.1775], ["C", 0.3333, 0.1667, 0.1775], ["C", 0.5, 0.5, 0.1775], ["C", 0.6667, 0.8333, 0.1775], ["C", 0.5, 1.0, 0.1775], ["C", 0.6667, 0.3333, 0.1775], ["C", 0.8333, 0.6667, 0.1775], ["C", 0.8333, 0.1667, 0.1775], ["Si", 1.0, 0.5, 0.2186], ["Si", 0.1667, 0.8333, 0.2186], ["Si", 0.0, 0.0, 0.2186], ["Si", 0.1667, 0.3333, 0.2186], ["Si", 0.3333, 0.6667, 0.2186], ["Si", 0.3333, 0.1667, 0.2186], ["Si", 0.5, 0.5, 0.2186], ["Si", 0.6667, 0.8333, 0.2186], ["Si", 0.5, 1.0, 0.2186], ["Si", 0.6667, 0.3333, 0.2186], ["Si", 0.8333, 0.6667, 0.2186], ["Si", 0.8333, 0.1667, 0.2186], ["C", 0.1667, 0.6667, 0.2323], ["C", 0.3333, 0.0, 0.2323], ["C", 0.1667, 0.1667, 0.2323], ["C", 0.3333, 0.5, 0.2323], ["C", 0.5, 0.8333, 0.2323], ["C", 0.5, 0.3333, 0.2323], ["C", 0.6667, 0.6667, 0.2323], ["C", 0.8333, 0.0, 0.2323], ["C", 0.6667, 0.1667, 0.2323], ["C", 0.8333, 0.5, 0.2323], ["C", 0.0, 0.8333, 0.2323], ["C", 0.0, 0.3333, 0.2323], ["H", 0.1667, 0.6667, 0.2555], ["H", 0.3333, 0.0, 0.2555], ["H", 0.1667, 0.1667, 0.2555], ["H", 0.3333, 0.5, 0.2555], ["H", 0.5, 0.8333, 0.2555], ["H", 0.5, 0.3333, 0.2555], ["H", 0.6667, 0.6667, 0.2555], ["H", 0.8333, 0.0, 0.2555], ["H", 0.6667, 0.1667, 0.2555], ["H", 0.8333, 0.5, 0.2555], ["H", 0.0, 0.8333, 0.2555], ["H", 0.0, 0.3333, 0.2555], ["O", 0.0623, 0.932, 0.7474], ["Hf", 0.8839, 0.139, 0.8204], ["Hf", 0.6616, 0.77, 0.8255], ["O", 0.6587, 0.3271, 0.964], ["O", 0.8903, 0.8584, 0.8069], ["O", 0.6514, 0.8292, 0.6289], ["O", 0.9338, 0.6622, 0.7612], ["O", 0.1917, 0.696, 0.7305], ["Nb", 0.1541, 0.0944, 0.7175], ["O", 0.5858, 0.1314, 0.8681], ["O", 0.7365, 0.687, 0.6752], ["O", 0.9811, 0.8305, 0.8613], ["O", 0.6645, 0.3609, 0.6313], ["O", 0.9458, 0.2114, 0.7764], ["Nb", 0.0795, 0.9534, 0.8341], ["Nb", 0.0261, 0.7331, 0.9341], ["O", 0.3368, 0.22, 0.729], ["Hf", 0.3251, 0.4349, 0.6625], ["O", 0.2725, 0.091, 0.8539], ["O", 0.9057, 0.3965, 0.7452], ["O", 0.9935, 0.9927, 0.6312], ["Hf", 0.4944, 0.1563, 0.7306], ["O", 0.5174, 0.9045, 0.9086], ["O", 0.8884, 0.2173, 0.6928], ["Hf", 0.6718, 0.7865, 0.7052], ["O", 0.2029, 0.763, 0.9155], ["O", 0.6873, 0.8427, 0.9636], ["O", 0.4856, 0.7364, 0.734], ["O", 0.1796, 0.2419, 0.681], ["O", 0.981, 0.0028, 0.9653], ["Hf", 0.8524, 0.1566, 0.733], ["O", 0.3939, 0.0793, 0.9163], ["Nb", 0.6625, 0.4874, 0.6611], ["O", 0.1307, 0.6133, 0.7909], ["O", 0.6341, 0.3611, 0.7494], ["O", 0.3238, 0.8229, 0.6743], ["O", 0.9547, 0.363, 0.8166], ["Hf", 0.2863, 0.7373, 0.8248], ["O", 0.1552, 0.8282, 0.6316], ["O", 0.6666, 0.6205, 0.8508], ["O", 0.8364, 0.1864, 0.9646], ["O", 0.8893, 0.5895, 0.9106], ["Hf", 0.9565, 0.8267, 0.6618], ["Hf", 0.995, 0.3443, 0.943], ["O", 0.3508, 0.708, 0.9625], ["Hf", 0.503, 0.8265, 0.6558], ["O", 0.1628, 0.9802, 0.6828], ["Hf", 0.7012, 0.0354, 0.8835], ["Nb", 0.7925, 0.511, 0.7338], ["O", 0.1655, 0.8713, 0.8077], ["O", 0.9068, 0.9568, 0.6865], ["O", 0.6968, 0.989, 0.8024], ["O", 0.853, 0.1628, 0.6306], ["Nb", 0.2898, 0.6064, 0.7216], ["O", 0.3239, 0.6536, 0.6307], ["Hf", 0.135, 0.6444, 0.66], ["Hf", 0.8515, 0.8083, 0.7651], ["O", 0.0135, 0.8848, 0.9201], ["Nb", 0.8394, 0.8925, 0.9355], ["O", 0.3754, 0.8336, 0.784], ["Hf", 0.3427, 0.0197, 0.6603], ["Hf", 0.5707, 0.8879, 0.7687], ["O", 0.4942, 0.4982, 0.6304], ["Nb", 0.3787, 0.8654, 0.9374], ["O", 0.0081, 0.5148, 0.9635], ["O", 0.6406, 0.7389, 0.7816], ["O", 0.3325, 0.1722, 0.9654], ["O", 0.839, 0.0435, 0.9146], ["O", 0.8309, 0.6611, 0.6299], ["O", 0.6365, 0.0827, 0.7454], ["O", 0.4837, 0.984, 0.6306], ["O", 0.3285, 0.8674, 0.8589], ["O", 0.5756, 0.4135, 0.9015], ["O", 0.3377, 0.1542, 0.6303], ["Nb", 0.9604, 0.428, 0.862], ["O", 0.3318, 0.9804, 0.7441], ["O", 0.0023, 0.6851, 0.6808], ["O", 0.8594, 0.2112, 0.8603], ["O", 0.4544, 0.7126, 0.8285], ["O", 0.4601, 0.6438, 0.6834], ["O", 0.0488, 0.1704, 0.7314], ["O", 0.9945, 0.3931, 0.9015], ["O", 0.6408, 0.9323, 0.6863], ["Nb", 0.73, 0.5774, 0.8855], ["O", 0.0496, 0.1169, 0.8294], ["O", 0.8266, 0.4856, 0.8603], ["O", 0.502, 0.4731, 0.9624], ["O", 0.4871, 0.4024, 0.6789], ["O", 0.1837, 0.8405, 0.9656], ["O", 0.4947, 0.0051, 0.9658], ["O", 0.7317, 0.655, 0.7319], ["O", 0.7759, 0.9317, 0.741], ["O", 0.1648, 0.3318, 0.6309], ["O", 0.19, 0.5126, 0.6849], ["Hf", 0.1747, 0.8177, 0.7654], ["O", 0.1562, 0.3412, 0.9628], ["O", 0.867, 0.6982, 0.9637], ["Nb", 0.39, 0.0444, 0.8759], ["Nb", 0.0331, 0.4236, 0.7761], ["O", 0.2039, 0.465, 0.751], ["O", 0.0082, 0.5077, 0.6298], ["O", 0.7544, 0.4525, 0.6943], ["O", 0.7348, 0.7308, 0.9086], ["Hf", 0.9726, 0.1501, 0.6629], ["Hf", 0.497, 0.306, 0.9408], ["O", 0.4905, 0.1335, 0.6889], ["O", 0.1394, 0.5751, 0.8506], ["O", 0.7445, 0.9373, 0.8536]]}, "structure_after_r2scan": {"lattice_angstrom": [[9.228, 5.328, 0.0], [-9.228, 5.328, 0.0], [0.0, 0.0, 46.074]], "sites_fractional": [["Si", 0.9987, 0.4968, 0.5943], ["Si", 0.1629, 0.8298, 0.5949], ["Si", 0.9967, 0.9963, 0.5946], ["Si", 0.1638, 0.3303, 0.5942], ["Si", 0.3303, 0.6625, 0.5943], ["Si", 0.3322, 0.1634, 0.5955], ["Si", 0.4988, 0.4971, 0.5945], ["Si", 0.6644, 0.8309, 0.5942], ["Si", 0.497, 0.9962, 0.5951], ["Si", 0.666, 0.3341, 0.5954], ["Si", 0.8302, 0.662, 0.5943], ["Si", 0.8348, 0.1639, 0.5947], ["C", 0.1654, 0.6653, 0.5811], ["C", 0.3308, 0.9966, 0.5816], ["C", 0.1652, 0.1636, 0.5816], ["C", 0.3318, 0.497, 0.5813], ["C", 0.4971, 0.8306, 0.581], ["C", 0.4983, 0.3303, 0.5814], ["C", 0.6648, 0.6638, 0.5811], ["C", 0.8316, 0.9964, 0.5806], ["C", 0.6653, 0.1653, 0.5829], ["C", 0.832, 0.4972, 0.5811], ["C", 0.9975, 0.8302, 0.5815], ["C", 0.9993, 0.3317, 0.5806], ["Si", 0.1667, 0.6668, 0.5402], ["Si", 0.3328, 0.9992, 0.5404], ["Si", 0.1664, 0.166, 0.5404], ["Si", 0.3331, 0.4995, 0.5402], ["Si", 0.4993, 0.833, 0.5401], ["Si", 0.4997, 0.3327, 0.5404], ["Si", 0.6663, 0.6662, 0.5401], ["Si", 0.8331, 0.9993, 0.5401], ["Si", 0.6664, 0.1666, 0.5408], ["Si", 0.8329, 0.4992, 0.5402], ["Si", 0.9995, 0.8327, 0.5402], ["Si", 0.9999, 0.333, 0.54], ["C", 0.1667, 0.5, 0.5266], ["C", 0.3333, 0.8333, 0.5266], ["C", 0.1667, 1.0, 0.5266], ["C", 0.3333, 0.3333, 0.5266], ["C", 0.5, 0.6667, 0.5266], ["C", 0.5, 0.1667, 0.5266], ["C", 0.6667, 0.5, 0.5266], ["C", 0.8333, 0.8333, 0.5266], ["C", 0.6667, 1.0, 0.5266], ["C", 0.8333, 0.3333, 0.5266], ["C", 0.0, 0.6667, 0.5266], ["C", 0.0, 0.1667, 0.5266], ["Si", 0.1667, 0.5, 0.4855], ["Si", 0.3333, 0.8333, 0.4855], ["Si", 0.1667, 1.0, 0.4855], ["Si", 0.3333, 0.3333, 0.4855], ["Si", 0.5, 0.6667, 0.4855], ["Si", 0.5, 0.1667, 0.4855], ["Si", 0.6667, 0.5, 0.4855], ["Si", 0.8333, 0.8333, 0.4855], ["Si", 0.6667, 1.0, 0.4855], ["Si", 0.8333, 0.3333, 0.4855], ["Si", 0.0, 0.6667, 0.4855], ["Si", 0.0, 0.1667, 0.4855], ["C", 0.1667, 0.6667, 0.4718], ["C", 0.3333, 0.0, 0.4718], ["C", 0.1667, 0.1667, 0.4718], ["C", 0.3333, 0.5, 0.4718], ["C", 0.5, 0.8333, 0.4718], ["C", 0.5, 0.3333, 0.4718], ["C", 0.6667, 0.6667, 0.4718], ["C", 0.8333, 0.0, 0.4718], ["C", 0.6667, 0.1667, 0.4718], ["C", 0.8333, 0.5, 0.4718], ["C", 0.0, 0.8333, 0.4718], ["C", 0.0, 0.3333, 0.4718], ["Si", 0.1667, 0.6667, 0.4308], ["Si", 0.3333, 0.0, 0.4308], ["Si", 0.1667, 0.1667, 0.4308], ["Si", 0.3333, 0.5, 0.4308], ["Si", 0.5, 0.8333, 0.4308], ["Si", 0.5, 0.3333, 0.4308], ["Si", 0.6667, 0.6667, 0.4308], ["Si", 0.8333, 0.0, 0.4308], ["Si", 0.6667, 0.1667, 0.4308], ["Si", 0.8333, 0.5, 0.4308], ["Si", 0.0, 0.8333, 0.4308], ["Si", 0.0, 0.3333, 0.4308], ["C", 1.0, 0.5, 0.4173], ["C", 0.1667, 0.8333, 0.4173], ["C", 0.0, 0.0, 0.4173], ["C", 0.1667, 0.3333, 0.4173], ["C", 0.3333, 0.6667, 0.4173], ["C", 0.3333, 0.1667, 0.4173], ["C", 0.5, 0.5, 0.4173], ["C", 0.6667, 0.8333, 0.4173], ["C", 0.5, 1.0, 0.4173], ["C", 0.6667, 0.3333, 0.4173], ["C", 0.8333, 0.6667, 0.4173], ["C", 0.8333, 0.1667, 0.4173], ["Si", 1.0, 0.5, 0.3762], ["Si", 0.1667, 0.8333, 0.3762], ["Si", 0.0, 0.0, 0.3762], ["Si", 0.1667, 0.3333, 0.3762], ["Si", 0.3333, 0.6667, 0.3762], ["Si", 0.3333, 0.1667, 0.3762], ["Si", 0.5, 0.5, 0.3762], ["Si", 0.6667, 0.8333, 0.3762], ["Si", 0.5, 1.0, 0.3762], ["Si", 0.6667, 0.3333, 0.3762], ["Si", 0.8333, 0.6667, 0.3762], ["Si", 0.8333, 0.1667, 0.3762], ["C", 0.1667, 0.6667, 0.3625], ["C", 0.3333, 0.0, 0.3625], ["C", 0.1667, 0.1667, 0.3625], ["C", 0.3333, 0.5, 0.3625], ["C", 0.5, 0.8333, 0.3625], ["C", 0.5, 0.3333, 0.3625], ["C", 0.6667, 0.6667, 0.3625], ["C", 0.8333, 0.0, 0.3625], ["C", 0.6667, 0.1667, 0.3625], ["C", 0.8333, 0.5, 0.3625], ["C", 0.0, 0.8333, 0.3625], ["C", 0.0, 0.3333, 0.3625], ["H", 0.1667, 0.6667, 0.3393], ["H", 0.3333, 0.0, 0.3393], ["H", 0.1667, 0.1667, 0.3393], ["H", 0.3333, 0.5, 0.3393], ["H", 0.5, 0.8333, 0.3393], ["H", 0.5, 0.3333, 0.3393], ["H", 0.6667, 0.6667, 0.3393], ["H", 0.8333, 0.0, 0.3393], ["H", 0.6667, 0.1667, 0.3393], ["H", 0.8333, 0.5, 0.3393], ["H", 0.0, 0.8333, 0.3393], ["H", 0.0, 0.3333, 0.3393], ["Si", 0.0012, 0.505, 0.0011], ["Si", 0.1691, 0.8356, 0.0009], ["Si", 0.9991, 0.0016, 0.9999], ["Si", 0.1674, 0.336, 0.999], ["Si", 0.3357, 0.6701, 1.0], ["Si", 0.3339, 0.1683, 0.9995], ["Si", 0.5021, 0.5021, 0.0001], ["Si", 0.6693, 0.8344, 1.0], ["Si", 0.4991, 0.0002, 0.0001], ["Si", 0.6675, 0.335, 0.0003], ["Si", 0.8372, 0.6716, 0.0], ["Si", 0.8326, 0.1687, 0.0], ["C", 0.1686, 0.6685, 0.0142], ["C", 0.3343, 0.0025, 0.0137], ["C", 0.167, 0.1689, 0.0125], ["C", 0.3345, 0.502, 0.0126], ["C", 0.5026, 0.835, 0.0135], ["C", 0.5007, 0.3348, 0.0139], ["C", 0.6686, 0.6681, 0.0134], ["C", 0.8334, 0.0027, 0.0136], ["C", 0.6661, 0.1674, 0.0132], ["C", 0.8339, 0.5027, 0.0135], ["C", 0.0027, 0.8368, 0.0139], ["C", 0.0008, 0.3363, 0.0134], ["Si", 0.167, 0.6667, 0.0548], ["Si", 0.3334, 0.0007, 0.0546], ["Si", 0.1667, 0.167, 0.0541], ["Si", 0.3333, 0.5002, 0.0542], ["Si", 0.5007, 0.8336, 0.0545], ["Si", 0.5, 0.3333, 0.0546], ["Si", 0.667, 0.6667, 0.0545], ["Si", 0.8331, 0.0004, 0.0545], ["Si", 0.6663, 0.1665, 0.0545], ["Si", 0.8332, 0.5005, 0.0546], ["Si", 0.0005, 0.834, 0.0547], ["Si", 0.0003, 0.3337, 0.0545], ["C", 0.1667, 0.5, 0.0682], ["C", 0.3333, 0.8333, 0.0682], ["C", 0.1667, 1.0, 0.0682], ["C", 0.3333, 0.3333, 0.0682], ["C", 0.5, 0.6667, 0.0682], ["C", 0.5, 0.1667, 0.0682], ["C", 0.6667, 0.5, 0.0682], ["C", 0.8333, 0.8333, 0.0682], ["C", 0.6667, 1.0, 0.0682], ["C", 0.8333, 0.3333, 0.0682], ["C", 0.0, 0.6667, 0.0682], ["C", 0.0, 0.1667, 0.0682], ["Si", 0.1667, 0.5, 0.1093], ["Si", 0.3333, 0.8333, 0.1093], ["Si", 0.1667, 1.0, 0.1093], ["Si", 0.3333, 0.3333, 0.1093], ["Si", 0.5, 0.6667, 0.1093], ["Si", 0.5, 0.1667, 0.1093], ["Si", 0.6667, 0.5, 0.1093], ["Si", 0.8333, 0.8333, 0.1093], ["Si", 0.6667, 1.0, 0.1093], ["Si", 0.8333, 0.3333, 0.1093], ["Si", 0.0, 0.6667, 0.1093], ["Si", 0.0, 0.1667, 0.1093], ["C", 0.1667, 0.6667, 0.123], ["C", 0.3333, 0.0, 0.123], ["C", 0.1667, 0.1667, 0.123], ["C", 0.3333, 0.5, 0.123], ["C", 0.5, 0.8333, 0.123], ["C", 0.5, 0.3333, 0.123], ["C", 0.6667, 0.6667, 0.123], ["C", 0.8333, 0.0, 0.123], ["C", 0.6667, 0.1667, 0.123], ["C", 0.8333, 0.5, 0.123], ["C", 0.0, 0.8333, 0.123], ["C", 0.0, 0.3333, 0.123], ["Si", 0.1667, 0.6667, 0.164], ["Si", 0.3333, 0.0, 0.164], ["Si", 0.1667, 0.1667, 0.164], ["Si", 0.3333, 0.5, 0.164], ["Si", 0.5, 0.8333, 0.164], ["Si", 0.5, 0.3333, 0.164], ["Si", 0.6667, 0.6667, 0.164], ["Si", 0.8333, 0.0, 0.164], ["Si", 0.6667, 0.1667, 0.164], ["Si", 0.8333, 0.5, 0.164], ["Si", 0.0, 0.8333, 0.164], ["Si", 0.0, 0.3333, 0.164], ["C", 1.0, 0.5, 0.1775], ["C", 0.1667, 0.8333, 0.1775], ["C", 0.0, 0.0, 0.1775], ["C", 0.1667, 0.3333, 0.1775], ["C", 0.3333, 0.6667, 0.1775], ["C", 0.3333, 0.1667, 0.1775], ["C", 0.5, 0.5, 0.1775], ["C", 0.6667, 0.8333, 0.1775], ["C", 0.5, 1.0, 0.1775], ["C", 0.6667, 0.3333, 0.1775], ["C", 0.8333, 0.6667, 0.1775], ["C", 0.8333, 0.1667, 0.1775], ["Si", 1.0, 0.5, 0.2186], ["Si", 0.1667, 0.8333, 0.2186], ["Si", 0.0, 0.0, 0.2186], ["Si", 0.1667, 0.3333, 0.2186], ["Si", 0.3333, 0.6667, 0.2186], ["Si", 0.3333, 0.1667, 0.2186], ["Si", 0.5, 0.5, 0.2186], ["Si", 0.6667, 0.8333, 0.2186], ["Si", 0.5, 1.0, 0.2186], ["Si", 0.6667, 0.3333, 0.2186], ["Si", 0.8333, 0.6667, 0.2186], ["Si", 0.8333, 0.1667, 0.2186], ["C", 0.1667, 0.6667, 0.2323], ["C", 0.3333, 0.0, 0.2323], ["C", 0.1667, 0.1667, 0.2323], ["C", 0.3333, 0.5, 0.2323], ["C", 0.5, 0.8333, 0.2323], ["C", 0.5, 0.3333, 0.2323], ["C", 0.6667, 0.6667, 0.2323], ["C", 0.8333, 0.0, 0.2323], ["C", 0.6667, 0.1667, 0.2323], ["C", 0.8333, 0.5, 0.2323], ["C", 0.0, 0.8333, 0.2323], ["C", 0.0, 0.3333, 0.2323], ["H", 0.1667, 0.6667, 0.2555], ["H", 0.3333, 0.0, 0.2555], ["H", 0.1667, 0.1667, 0.2555], ["H", 0.3333, 0.5, 0.2555], ["H", 0.5, 0.8333, 0.2555], ["H", 0.5, 0.3333, 0.2555], ["H", 0.6667, 0.6667, 0.2555], ["H", 0.8333, 0.0, 0.2555], ["H", 0.6667, 0.1667, 0.2555], ["H", 0.8333, 0.5, 0.2555], ["H", 0.0, 0.8333, 0.2555], ["H", 0.0, 0.3333, 0.2555], ["O", 0.032, 0.8962, 0.7463], ["Hf", 0.854, 0.0895, 0.8222], ["Hf", 0.6334, 0.7246, 0.8251], ["O", 0.6627, 0.3363, 0.9646], ["O", 0.8589, 0.8111, 0.8072], ["O", 0.6523, 0.83, 0.6293], ["O", 0.9052, 0.6227, 0.762], ["O", 0.1509, 0.652, 0.7301], ["Nb", 0.1119, 0.0619, 0.7184], ["O", 0.5603, 0.0901, 0.8721], ["O", 0.7394, 0.6834, 0.6768], ["O", 0.939, 0.7625, 0.8622], ["O", 0.6655, 0.3555, 0.6313], ["O", 0.9455, 0.1683, 0.7821], ["Nb", 0.0422, 0.8957, 0.836], ["Nb", 0.0132, 0.6994, 0.9352], ["O", 0.2981, 0.1731, 0.7308], ["Hf", 0.3266, 0.4242, 0.6614], ["O", 0.2337, 0.0266, 0.8546], ["O", 0.8748, 0.3608, 0.7475], ["O", 0.9935, 0.9916, 0.6307], ["Hf", 0.4611, 0.1162, 0.7319], ["O", 0.497, 0.8581, 0.9097], ["O", 0.8749, 0.2066, 0.6864], ["Hf", 0.6181, 0.7085, 0.7078], ["O", 0.1762, 0.697, 0.9189], ["O", 0.6847, 0.8312, 0.9644], ["O", 0.4402, 0.6783, 0.7347], ["O", 0.1822, 0.2451, 0.6824], ["O", 0.9805, 0.9929, 0.9647], ["Hf", 0.7904, 0.0635, 0.7166], ["O", 0.3323, 0.9852, 0.9148], ["Nb", 0.6694, 0.4841, 0.6606], ["O", 0.1036, 0.5594, 0.7905], ["O", 0.6043, 0.3174, 0.7489], ["O", 0.3223, 0.8179, 0.6741], ["O", 0.9095, 0.3125, 0.818], ["Hf", 0.2589, 0.6752, 0.8242], ["O", 0.1547, 0.8268, 0.6315], ["O", 0.6454, 0.5802, 0.8501], ["O", 0.8378, 0.1845, 0.9644], ["O", 0.8652, 0.5538, 0.914], ["Hf", 0.9531, 0.8252, 0.6616], ["Hf", 0.9946, 0.343, 0.9434], ["O", 0.3415, 0.6867, 0.9644], ["Hf", 0.502, 0.8215, 0.6561], ["O", 0.1549, 0.9689, 0.683], ["Hf", 0.679, 0.9917, 0.8853], ["Nb", 0.7703, 0.4655, 0.7347], ["O", 0.1275, 0.8207, 0.8082], ["O", 0.9225, 0.9762, 0.6861], ["O", 0.6677, 0.9466, 0.8019], ["O", 0.8525, 0.1615, 0.6291], ["Nb", 0.2435, 0.5554, 0.7229], ["O", 0.3261, 0.6566, 0.6305], ["Hf", 0.1334, 0.6403, 0.6593], ["Hf", 0.823, 0.7637, 0.765], ["O", 0.0048, 0.8537, 0.9203], ["Nb", 0.8346, 0.8661, 0.9368], ["O", 0.3479, 0.7841, 0.7845], ["Hf", 0.334, 0.0116, 0.6601], ["Hf", 0.5445, 0.8474, 0.768], ["O", 0.4979, 0.4928, 0.6303], ["Nb", 0.3611, 0.8353, 0.9377], ["O", 0.9996, 0.5093, 0.9646], ["O", 0.6108, 0.6972, 0.7812], ["O", 0.344, 0.1792, 0.964], ["O", 0.8238, 0.0075, 0.915], ["O", 0.8261, 0.6576, 0.6301], ["O", 0.6113, 0.0351, 0.7417], ["O", 0.4832, 0.9812, 0.6312], ["O", 0.3125, 0.8153, 0.8569], ["O", 0.5628, 0.3975, 0.9018], ["O", 0.3354, 0.1545, 0.6309], ["Nb", 0.9328, 0.3805, 0.8619], ["O", 0.3076, 0.9383, 0.7476], ["O", 0.9966, 0.6795, 0.6786], ["O", 0.8336, 0.1659, 0.8623], ["O", 0.4237, 0.6489, 0.8279], ["O", 0.4485, 0.6295, 0.6794], ["O", 0.9976, 0.134, 0.731], ["O", 0.9757, 0.3579, 0.9015], ["O", 0.641, 0.8975, 0.6903], ["Nb", 0.7234, 0.5575, 0.8848], ["O", 0.0122, 0.0567, 0.8341], ["O", 0.809, 0.4505, 0.8626], ["O", 0.506, 0.4954, 0.9644], ["O", 0.4957, 0.4067, 0.6801], ["O", 0.1743, 0.8259, 0.9655], ["O", 0.4855, 0.9855, 0.9647], ["O", 0.6965, 0.6029, 0.7333], ["O", 0.7387, 0.8678, 0.7393], ["O", 0.1644, 0.3273, 0.6302], ["O", 0.1765, 0.4965, 0.6835], ["Hf", 0.1473, 0.772, 0.7667], ["O", 0.1566, 0.3415, 0.9632], ["O", 0.8556, 0.6883, 0.9645], ["Nb", 0.3606, 0.9858, 0.8754], ["Nb", 0.994, 0.3602, 0.777], ["O", 0.1657, 0.4122, 0.7506], ["O", 0.0076, 0.504, 0.6293], ["O", 0.7536, 0.4385, 0.6939], ["O", 0.7258, 0.7076, 0.9083], ["Hf", 0.9875, 0.1602, 0.6592], ["Hf", 0.5074, 0.3393, 0.9436], ["O", 0.4786, 0.112, 0.6903], ["O", 0.1153, 0.5183, 0.8504], ["O", 0.708, 0.8913, 0.8537]]}, "definitions": "The barrier for holes is the channel's valence edge less the insulator's, and that for electrons is the insulator's conduction edge less the channel's. By our own rule, the glass's valence edge passes over one filled level for every 20 anions, which in oxides usually puts it 0.2 to 0.7 eV under the highest, and with nitrogen can put it further. Its conduction edge passes over up to as many empty levels that are spread over fewer than ten atoms.", "run_times": ["r²SCAN and HSE06 on the channel's crystal (8 atoms): 8 s on 16 vCPUs (Intel Xeon).", "melt, quench and vibrations of the glass with PET-MAD, 6 runs (96 atoms): 1,964 to 2,461 s each on 4 vCPUs (AMD EPYC).", "r²SCAN relaxation of the glass in the DFT code, 6 runs (96 atoms): 124 to 821 s each on 16 vCPUs (AMD EPYC).", "levels of the glass in the DFT code, once with HSE06 and twice with dielectric-dependent PBE0, 6 runs (96 atoms): 454 to 756 s each on 16 vCPUs (AMD EPYC, Intel Xeon).", "melt and quench of the insulator on the channel with PET-MAD, 10 runs (276 atoms): 1,197 to 3,746 s each on 16 vCPUs (AMD EPYC, Intel Xeon).", "r²SCAN relaxation of the stack in the DFT code, 10 runs (372 atoms): 274 to 1,148 s each on 16 vCPUs (AMD EPYC, Intel Xeon)."]}